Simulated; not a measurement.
{"formula": "C12H18O2S", "space_group": "P-1", "property": "Bader charges", "method": {"name": "r²SCAN+rVV10, with Bader's analysis of the density", "program": "our DFT code", "known_error": "In our tests on over 100 crystals, our DFT code's and VASP's mean charges of an element differed by 0.01 e in the median, and by about 0.3 e at most, in perchlorates, where our DFT code's match a calculation with all the electrons."}, "notes": ["Sites are numbered by element in the order of the structure's list, and are given only where an element's atoms differ by 0.05 e or more.", "A Bader charge is not an oxidation state: in a salt it's usually smaller, and in an alloy it also counts how the atoms share the space.", "Our own script averages the atoms' charges, and gives any maximum of the density on a bond between two like atoms of a non-metal or metalloid to those atoms.", "The remaining notes are on the crystal's structure and ground state.", "In a crystal of molecules, the gap in r²SCAN+rVV10 was typically 35 to 45% narrower than by G₀W₀ in our tests."], "structure": {"cell": {"a": 6.488, "b": 8.085, "c": 10.794, "alpha": 97.88, "beta": 94.51, "gamma": 104.16}, "sites": [["C", "2i", -0.0023, 0.1656, 0.1914], ["C", "2i", 0.0232, 0.3508, 0.1664], ["C", "2i", 0.0433, 0.8555, 0.6713], ["C", "2i", 0.0623, 0.7357, 0.4688], ["C", "2i", 0.1806, 0.3302, 0.5661], ["C", "2i", 0.1934, 0.1746, 0.3589], ["C", "2i", 0.2066, 0.4122, 0.0897], ["C", "2i", 0.2239, 0.1256, 0.2232], ["C", "2i", 0.3038, 0.2698, 0.4644], ["C", "2i", 0.4172, 0.4073, 0.1606], ["C", "2i", 0.4211, 0.2214, 0.1703], ["C", "2i", 0.4318, 0.8712, 0.2551], ["H", "2i", 0.0511, 0.4373, 0.2568], ["H", "2i", 0.1191, 0.867, 0.4477], ["H", "2i", 0.1338, 0.9888, 0.6688], ["H", "2i", 0.1302, 0.6426, 0.8796], ["H", "2i", 0.1437, 0.6523, 0.4145], ["H", "2i", 0.1507, 0.9169, 0.9803], ["H", "2i", 0.1812, 0.3303, -0.0029], ["H", "2i", 0.2104, 0.5433, 0.0729], ["H", "2i", 0.2204, 0.2878, 0.6552], ["H", "2i", 0.227, 0.4719, 0.5861], ["H", "2i", 0.4143, 0.7351, 0.2604], ["H", "2i", 0.4289, 0.1534, 0.0765], ["H", "2i", 0.4363, 0.4815, 0.2556], ["H", "2i", 0.4403, 0.0841, 0.8015], ["H", "2i", 0.4777, 0.3144, 0.4759], ["H", "2i", 0.4681, 0.9447, 0.3506], ["H", "2i", 0.4358, 0.7807, 0.77], ["H", "2i", 0.4461, 0.5323, 0.8855], ["O", "2i", 0.1302, 0.7366, 0.5988], ["O", "2i", 0.1499, 0.9574, 0.8987], ["S", "2i", 0.1782, 0.8892, 0.1849]], "relaxed_in": "r²SCAN+rVV10", "starting_structure": "a measured one from the Crystallography Open Database"}, "values": {"mean_charges_e": {"C": 0.11, "H": 0.06, "O": -1.16, "S": -0.04}, "charges_of_unlike_sites_e": {"C1": 0.57, "C2": 0.01, "C3": 0.51, "C4": 0.48, "C5": 0.0, "C6": -0.1, "C7": 0.02, "C8": -0.07, "C9": -0.05, "C10": 0.02, "C11": 0.02, "C12": -0.16, "H1": 0.02, "H2": 0.03, "H3": 0.04, "H4": 0.02, "H5": 0.02, "H6": 0.58, "H7": 0.01, "H8": 0.0, "H9": 0.02, "H10": 0.05, "H11": 0.04, "H12": 0.02, "H13": -0.02, "H14": 0.09, "H15": 0.05, "H16": 0.05, "H17": 0.04, "H18": 0.0, "O1": -1.13, "O2": -1.18}, "mean_basin_volumes_Å3": {"C": 8.3, "H": 6.3, "O": 14.5, "S": 24.2}}, "ground_state": {"method": "r²SCAN+rVV10", "program": "our DFT code", "energy_above_hull_meV_per_atom": 170, "magnetic_order": "none"}, "notes_on_the_results": {"notes": ["The remaining notes are on the crystal's structure and ground state.", "Its volume ends 7% smaller than in the measured structure from which it began. The calculation leaves out thermal and zero-point expansion."]}, "run_times": {"this_property": ["Our DFT code, r²SCAN+rVV10 single point with Bader charges (66 atoms, 72 k-points): 31 s on 16 vCPUs (AMD EPYC)."]}}